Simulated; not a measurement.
{"formula": "Y2InNpO8", "space_group": "Cmmm", "property": "band gap", "method": {"name": "HSE06, without phonons or spin–orbit coupling, but for the values that name the coupling", "program": "dft", "known_error": "In our three tests on gaps that end in an empty f level, HSE06 without spin–orbit coupling lay 0 to 1.1 eV above the measured optical gap."}, "notes": ["The change that spin–orbit coupling makes to the gap is from HSE06 made self-consistent with it.", "Coordinates of k are in the reciprocal axes of the conventional cell."], "structure": {"cell": {"a": 6.875, "b": 7.202, "c": 6.939}, "sites": [["Y", "4k", 0, 0, 0.2411], ["In", "2b", 0.5, 0, 0], ["Np", "2c", 0.5, 0, 0.5], ["O", "4g", 0.2053, 0, 0], ["O", "4h", 0.2101, 0, 0.5], ["O", "8n", 0, 0.3162, 0.2778]], "relaxed_in": "r²SCAN", "starting_structure": "a calculated one from the Alexandria database"}, "values": {"band_gap_eV": 2.8, "gap_type": "indirect", "valence_top_at": "Γ", "conduction_bottom_at": "zone-boundary point k = (0, 1, 0)", "least_direct_gap_eV": 2.87, "least_direct_gap_at": "Γ", "band_gap_with_spin_orbit_eV": 2.49, "gap_type_with_spin_orbit": "indirect, but nearly direct", "least_direct_gap_with_spin_orbit_eV": 2.51}, "ground_state": {"method": "r²SCAN", "program": "dft", "energy_above_hull_meV_per_atom": 93, "band_gap_eV": 1.18, "band_gap_with_spin_orbit_eV": 0.92, "magnetic_order": "none"}, "run_times": {"this_property": ["HSE06 single point with band energies (12 atoms, 108 k-points, bands at 3 k-points): 2.2 min on 16 vCPUs (Intel Xeon).", "HSE06 single point (12 atoms, 32 k-points): 22 s on 16 vCPUs (Intel Xeon).", "HSE06+SOC single point (12 atoms, 32 k-points): 5.3 min on 16 vCPUs (Intel Xeon).", "Together these used 2.1 vCPU-hours."]}}